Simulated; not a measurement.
{"formula": "Rb3N2F9", "space_group": "P321", "property": "Bader charges", "method": {"name": "r²SCAN+rVV10, with Bader's analysis of the density", "program": "our DFT code", "known_error": "In our tests on over 100 crystals, our DFT code's and VASP's mean charges of an element differed by 0.01 e in the median, and by about 0.3 e at most, in perchlorates, where our DFT code's match a calculation with all the electrons."}, "notes": ["Sites are numbered by element in the order of the structure's list, and are given only where an element's atoms differ by 0.05 e or more.", "A Bader charge is not an oxidation state: in a salt it's usually smaller, and in an alloy it also counts how the atoms share the space.", "Our own script averages the atoms' charges, and gives any maximum of the density on a bond between two like atoms of a non-metal or metalloid to those atoms.", "The remaining notes are on the crystal's structure and ground state.", "The gap of a halide in r²SCAN+rVV10 is typically 25 to 35% too narrow, by our tests."], "caution": "The crystal's structure or ground state is in some doubt; see the notes after the results.", "values": {"mean_charges_e": {"Rb": 0.89, "N": 0.93, "F": -0.5}, "charges_of_unlike_sites_e": {"F1": -0.86, "F2": -0.33}, "mean_basin_volumes_Å3": {"Rb": 27.6, "N": 7.2, "F": 16.3}}, "structure": {"cell": {"a": 7.041, "c": 6.678}, "sites": [["Rb", "1a", 0, 0, 0], ["Rb", "2d", "1/3", "2/3", 0.1987], ["N", "2d", "1/3", "2/3", 0.7484], ["F", "3e", 0.3683, 0, 0], ["F", "6g", 0.1693, 0.688, 0.6517]], "relaxed_in": "r²SCAN+rVV10", "starting_structure": "a calculated one, made by putting other elements into a structure from the Materials Project or the Crystallography Open Database and relaxing it with the learned potential PET-OMat"}, "ground_state": {"method": "r²SCAN+rVV10", "program": "our DFT code", "energy_above_hull_meV_per_atom": 109, "magnetic_order": "none"}, "notes_on_the_results": {"notes": ["The basins leave out 15% of the cell, where the density is under 0.001 electrons per bohr³.", "The remaining notes are on the crystal's structure and ground state.", "The crystal's strongest bonds, judged by their lengths, formed layers before its relaxation, and now form a three-dimensional network."]}, "run_times": {"this_property": ["Our DFT code, r²SCAN+rVV10 single point with Bader charges (14 atoms, 144 k-points): 24 s on 4 vCPUs (AMD EPYC)."]}}